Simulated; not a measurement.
{"formula": "C6H7BrClN", "space_group": "Pca2_1", "property": "relaxed structure and formation energy", "method": {"name": "r²SCAN+rVV10", "program": "dft", "known_error": "On molecular and organic crystals with hydrogen in our tests, none with a Hubbard U, it put 14 formation energies 0.1 eV per atom below their measured enthalpies, and made volumes 5% too small, on average. Its competing phases and elements may have used any of our builds. Put on one zero, their energies agreed within 0.13 meV per atom in nine of ten, but about one magnetic run in fifty ended in another state."}, "notes": ["The hull is built from a list of measured and predicted phases of these elements, in the same method. Most of those were relaxed by a learned potential and then loosely by DFT, which in a few left the potential's cell as it was.", "The formation energy leaves out zero-point energy, which matters with so much hydrogen, and in our tests those of compounds rich in N–H bonds lay 0.06 to 0.19 eV per atom below their measured enthalpies.", "The cohesive energy is relative to free atoms, and not to free molecules.", "An organic compound can lie far above the hull and still keep, since its bonds change only over high barriers.", "The groups are judged by their atoms' distances, and leave out bonds to metals.", "A label such as C1 counts that element's sites, in the structure's order.", "The formation energy is relative to graphite, H₂ molecules, N₂ molecules, solid Br₂ and Cl₂ molecules.", "In a crystal of molecules, the gap in r²SCAN+rVV10 was typically 35 to 45% narrower than by G₀W₀ in our tests."], "structure": {"cell": {"a": 16.077, "b": 5.64, "c": 8.061}, "sites": [["C", "4a", 0.1659, 0.1704, 0], ["C", "4a", 0.1648, 0.2365, 0.4643], ["C", "4a", 0.1944, 0.369, 0.9164], ["C", "4a", 0.1958, 0.0401, 0.5475], ["C", "4a", 0.2192, 0.0021, 0.066], ["C", "4a", 0.2205, 0.3999, 0.3986], ["H", "4a", 0.0443, 0.1735, 0.9127], ["H", "4a", 0.0552, 0.2806, 0.1013], ["H", "4a", 0.0601, -0.0181, 0.0737], ["H", "4a", 0.0984, 0.2656, 0.4546], ["H", "4a", 0.1506, 0.4957, 0.8661], ["H", "4a", 0.1953, 0.8488, 0.1313], ["H", "4a", 0.196, 0.553, 0.3338], ["N", "4a", 0.0765, 0.1455, 0.0233], ["Br", "4a", 0.0285, 0.6428, 0.2067], ["Cl", "4a", 0.1271, 0.8367, 0.6338]], "relaxed_in": "r²SCAN+rVV10", "before_relaxation": {"source": "a measured one from the Crystallography Open Database", "space_group": "Pca2_1", "cell": {"a": 16.155, "b": 5.596, "c": 8.454}, "sites": [["C", "4a", 0.1626, 0.1767, 0], ["C", "4a", 0.1689, 0.2349, 0.4643], ["C", "4a", 0.192, 0.3703, 0.9149], ["C", "4a", 0.2005, 0.0439, 0.5482], ["C", "4a", 0.2146, 0.0111, 0.0679], ["C", "4a", 0.2237, 0.3967, 0.397], ["H", "4a", 0.0475, 0.1444, 0.9277], ["H", "4a", 0.054, 0.2854, 0.0762], ["H", "4a", 0.0621, 0.0209, 0.0808], ["H", "4a", 0.1108, 0.2551, 0.4529], ["H", "4a", 0.1548, 0.4827, 0.8697], ["H", "4a", 0.1934, 0.8793, 0.126], ["H", "4a", 0.2028, 0.5277, 0.3377], ["N", "4a", 0.073, 0.1548, 0.0234], ["Br", "4a", 0.0285, 0.6505, 0.2102], ["Cl", "4a", 0.1329, 0.8398, 0.6349]]}}, "values": {"formation_energy_eV_per_atom": -0.18, "energy_above_hull_meV_per_atom": 165, "cohesive_energy_eV_per_atom": 4.57, "band_gap_eV": 4.29, "gap_is_direct": false, "least_direct_gap_eV": 4.34, "density_g_per_cm3": 1.89, "volume_Å3_per_atom": 11.42, "magnetic_order": "none", "covalent_groups_of_non_metals_per_formula_unit": {"C6H7ClN": 1}, "dimensions_of_bonding": 0, "is_polar": true, "nearest_neighbours_Å": {"H–N": 1.04, "C–H": 1.08, "C–C": 1.38, "C–Cl": 1.74, "H–Br": 2.25}, "neighbours": {"C1": "2 C at 1.38 and 1.39 Å and 1 N at 1.46 Å", "C2, C3, C5 and C6": "1 H at 1.08 Å and 2 C at 1.38 to 1.39 Å (C–C–C 117 to 121°)", "C4": "2 C at 1.39 Å (122° apart) and 1 Cl at 1.74 Å", "H1, H2 and H3": "1 N at 1.04 to 1.05 Å, facing 1 Br at 2.25 to 2.28 Å (N–H···Br 161 to 174°)", "H4, H5, H6 and H7": "1 C at 1.08 Å", "N": "3 H (2 at 1.04 and 1 at 1.05 Å) and 1 C at 1.46 Å", "Br": "3 H (2 at 2.25 and 1 at 2.28 Å)", "Cl": "1 C at 1.74 Å"}, "lowest_mixture_of_other_formulas": [{"formula": "NH4Br", "space_group": "P-43m", "share_of_atoms": 0.375, "formation_energy_eV_per_atom": -0.6, "structure_is_from": "the Materials Project"}, {"formula": "C", "share_of_atoms": 0.344}, {"formula": "CH4", "space_group": "I-43m", "share_of_atoms": 0.156, "formation_energy_eV_per_atom": -0.258, "structure_is_from": "the Materials Project"}, {"formula": "HCl", "space_group": "Cmc2_1", "share_of_atoms": 0.125, "formation_energy_eV_per_atom": -0.632, "structure_is_from": "the Materials Project"}], "energy_above_that_mixture_meV_per_atom": 165}, "measured": ["Measured at 200 K: a = 16.155 Å, b = 5.596 Å and c = 8.454 Å (Attrell et al., Crystal Growth & Design, 2012; COD 4510848). The relaxed volume is 4.4% smaller. In the measured cell, the relaxed fractional coordinates put every atom but H within 0.10 Å of its measured place, and every H within 0.23 Å. A measured place of H is often rough, above all where it was found with X-rays, which hardly see H and put it too near the atom that it is bonded to.", "Measured: volume 11.94 Å³/atom (200 K, diffraction).", "Measured: volume 11.58 Å³/atom (200 K, diffraction)."], "notes_on_the_results": {"notes": ["DFT reaches this structure both by itself and after a learned potential has taken the relaxation's first steps. No distortion of lower symmetry was looked for, except any that an order of spins or orbitals brings, so the crystal may be unstable against one.", "The strongest bonds, judged by their lengths, form separate C₆H₇NCl groups and single Br atoms, and the shortest contact between those is H–Br at 2.25 Å. Between atoms other than H it is N–Br at 3.26 Å.", "Another structure of this formula, a measured one (COD 7208528) in space group P-1, made of separate Br and C₆H₇NCl groups whose atoms are bonded differently, lies 2 meV per atom above the crystal, which counts as a tie, and has nearly the same volume.", "No moments survive from a start with parallel spins.", "The band gap is indirect, from the zone-boundary point k = (0, 0.5, 0) to Γ. The least direct gap lies at Γ. Here k is in the reciprocal axes of the conventional cell."]}, "run_times": {"relaxation_and_ground_state": ["The learned potential PET-MAD, first guess at the structure, which DFT may not use (64 atoms): 35 s on 4 vCPUs (AMD EPYC).", "r²SCAN+rVV10 single point, 2 runs (64 atoms, 12 k-points, spin-polarised): 16 to 23 s each on 16 vCPUs (Intel Xeon).", "r²SCAN+rVV10 relaxation, 5 runs (64 atoms): from 13 s (8 k-points, 8 steps) to 74 s (60 k-points, 2 steps) on 16 vCPUs, summing to 3.0 min.", "r²SCAN+rVV10 single point with band energies, 2 runs (64 atoms, 12 k-points): 15 s (bands at 37 k-points) and 15 s (bands at 8 k-points) on 16 vCPUs.", "Together these used 68 vCPU-minutes."]}}